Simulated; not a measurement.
{"formula": "MgCo2NiC", "space_group": "P4/mmm", "property": "magnetocrystalline anisotropy and orbital moments", "method": {"name": "r²SCAN with spin–orbit coupling, in the projected form, by second variation, summed by tetrahedra, without the spins' canting", "program": "dft", "known_error": "On 20 ferromagnetic metals in our tests, given their measured structures and orders, it had the measured easy direction for 16 and the anisotropy constant within a factor of two for 10, but another order can reverse its sign. r²SCAN has no unique form for spins that can tilt. On 60 random magnets with small cells, in the DFT code but with smearing, older PAW data and coarser k-meshes, the spin–orbit part in its multicollinear form, which we trust less, differed from the projected form's by a median of 21%, and had the other sign for 6."}, "notes": ["In the calculated order, spins are opposed in all of the Co–Co pairs at 2.68 Å and in none at 3.79 Å. The real crystal's pattern can be another.", "The anisotropy is for 0 K, and includes the dipolar energy. We haven't tested the orbital moments against measurements.", "The remaining notes are on the crystal's structure and ground state.", "r²SCAN puts the magnetic metals Cr, Fe and Co too low in energy beside many of their compounds, so one that has been made can seem unstable, most of all where that element is among its competing phases.", "r²SCAN can give a metal moments that are too large, or that the real one lacks, and can choose the wrong order."], "values": {"anisotropy_constant_MJ_per_m3": 1.27, "anisotropy_energy_meV_per_magnetic_atom": 0.22, "easy_axis": "c", "direction_is_clear_of_the_k_point_error": true, "orbital_moments_μB": {"spins along c": {"Co": 0.051}, "spins along a": {"Co": 0.054}}}, "structure": {"cell": {"a": 3.786, "c": 3.8}, "sites": [["Mg", "1a", 0, 0, 0], ["Co", "2e", 0, 0.5, 0.5], ["Ni", "1c", 0.5, 0.5, 0], ["C", "1d", 0.5, 0.5, 0.5]], "relaxed_in": "r²SCAN", "starting_structure": "a calculated one from the Alexandria database"}, "ground_state": {"method": "r²SCAN", "program": "dft", "energy_above_hull_meV_per_atom": 37, "magnetic_order": "antiferromagnetic"}, "notes_on_the_results": {"notes": ["Spin–orbit coupling is added to the collinear state by second variation. In r²SCAN the spin moments within atomic spheres are Co ±1.37 μB.", "The easy axis is c. Spins at right angles to it, along a, cost 0.216 meV per magnetic atom more, so K = 1.27 MJ/m³, to within about 0.01 from the k-points and how they are summed.", "In meV per magnetic atom, the energy along a less that along c is made of +0.201 from spin–orbit coupling in second variation with smearing, +0.003 from removing the smearing and +0.011 from the dipolar fields between the atoms (without a sample's shape). Half the change in each element's spin–orbit energy is Mg −0.002, Co +0.148, Ni +0.051, C +0.001. That splits what two elements cause together equally between them, and would add up to the first part if second order were exact.", "Orbital moments are means over a site's atoms, projected on orthogonalised (Löwdin) atomic orbitals, in second variation, and positive where parallel to the atom's spin.", "The dipolar part is summed over the spin density of the run without spin–orbit coupling. It leaves out each atom's field on itself, taking an atom to be all the points that lie nearest to it. With touching spheres as the atoms, it would be +0.009 meV per magnetic atom, in place of +0.011.", "In its projected form, r²SCAN sees the spin density only along the direction that is being tested, so a tilt of the spins away from that direction has no exchange field. Symmetry lets the spins cant when they lie along some of these directions. The projected form leaves out the energy of that canting, which can exceed the whole anisotropy, and reverse its sign.", "The finest k-mesh has 5,488 points. The directions' energies are summed on it by tetrahedra, which have no smearing but converge more slowly with the k-mesh. The density, the spin and orbital moments and the elements' shares have a Gaussian smearing of 0.1 eV. The PAW data and the cutoff, of 561 eV, are the defaults of the DFT code."]}, "run_times": {"this_property": ["r²SCAN single point (5 atoms, 686 k-points, spin-polarised): 15 s on 4 vCPUs (Intel Xeon).", "NumPy and SciPy, dipolar sum over the spin density: 2 s on 4 vCPUs (Intel Xeon).", "r²SCAN single point with force-theorem magnetic anisotropy, continued from the converged state (5 atoms, 686 k-points, 5,488-point k-mesh for the non-self-consistent bands, spin-polarised): 2.0 min on 4 vCPUs (Intel Xeon).", "Together these used 9.0 vCPU-minutes."]}}